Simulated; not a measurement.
{"formula": "K3UCl6", "space_group": "P2_1/c", "property": "relaxed structure and formation energy", "method": {"name": "r²SCAN+U (U = 1 eV on uranium)", "program": "dft", "known_error": "On oxides and halides of Ce and uranium in our tests, it missed measured formation enthalpies by 0.04 eV per atom on average."}, "notes": ["A learned potential took the relaxation's first steps, and DFT finished it. No distortion of lower symmetry was looked for, except any that an order of spins or orbitals brings, so the crystal may be unstable against one.", "The values with spin–orbit coupling rest on a further run, with no atom moved and the spins started along c. All the others leave it out.", "The hull is built from a list of measured and predicted phases of these elements, in the same method. Most of those were relaxed by a learned potential and then loosely by DFT, which in a few left the potential's cell as it was.", "The energies of the metals with a U, and of O₂, F₂ and Cl₂, each have a shift that is fitted to measured formation enthalpies.", "A label such as K1 counts that element's sites, in the structure's order.", "The formation energy is relative to bcc K, uranium's fitted energy and Cl₂'s fitted energy.", "Our list of phases has no other structure of this formula, so none was compared.", "The moments on uranium are the spins alone, without the orbital moment, which opposes the spin and is usually as large or larger. The real moments on uranium, and their order, may be quite different, or they may vanish.", "Uranium has no stable isotope, so this crystal is radioactive.", "The formation energy isn't corrected for spin–orbit coupling.", "In our tests on UO₂, CeO₂ and CeF₃, the gap in r²SCAN+U was about 1 to 3 eV too narrow (against the measured gaps in Chen and Kaltsoyannis, J. Phys. Chem. C 126, 11426, 2022; Lukens et al., Chemical Science, 2023; and Itoh et al., Journal of Luminescence, 2009).", "With spin–orbit coupling a gap in r²SCAN+U is usually too narrow, so it needn't be nearer the real one than the gap without.", "r²SCAN+U can choose the wrong magnetic order, or give one to a crystal that really has none."], "caution": "Some of these results are doubtful; see the notes after them.", "structure": {"cell": {"a": 7.494, "b": 8.048, "c": 12.875, "beta": 123.13}, "sites": [["K", "2a", 0, 0, 0], ["K", "4e", 0.2096, 0.0772, 0.7395], ["U", "2d", 0.5, 0, 0.5], ["Cl", "4e", 0.1424, 0.1795, 0.4416], ["Cl", "4e", 0.2464, 0.7161, 0.4173], ["Cl", "4e", 0.4035, 0.0665, 0.2632]], "relaxed_in": "r²SCAN+U (U = 1 eV on uranium)", "before_relaxation": {"source": "a calculated one from the Alexandria database", "space_group": "P2_1/c", "cell": {"a": 7.609, "b": 8.08, "c": 13.209, "beta": 123.81}, "sites": [["K", "2a", 0, 0, 0], ["K", "4e", 0.2137, 0.072, 0.7414], ["U", "2d", 0.5, 0, 0.5], ["Cl", "4e", 0.1484, 0.1811, 0.4408], ["Cl", "4e", 0.2481, 0.7189, 0.4197], ["Cl", "4e", 0.4027, 0.0638, 0.2682]]}}, "values": {"formation_energy_eV_per_atom": -2.265, "energy_above_hull_meV_per_atom": 25, "band_gap_eV": 2.66, "gap_is_direct": true, "least_direct_gap_eV": 2.66, "density_g_per_cm3": 2.9, "volume_Å3_per_atom": 32.52, "magnetic_order": "ferromagnetic", "kind_of_order_is_decided_in_this_method": false, "net_moment_μB_per_formula_unit": 3.0, "band_gap_with_spin_orbit_eV": 2.41, "dimensions_of_bonding": 3, "is_polar": false, "nearest_neighbours_Å": {"U–Cl": 2.76, "K–Cl": 3.04}, "neighbours": {"K1": "6 Cl (2 at 3.04 and 4 at 3.12 Å) [KCl₆ octahedron, angles 82 to 98°]", "K2": "7 Cl at 3.14 to 3.68 Å [1 more Cl at 4.21 Å]", "U": "6 Cl (2 at 2.76, 2 at 2.77 and 2 at 2.78 Å) [UCl₆ octahedron]", "Cl1": "1 U at 2.76 Å and 4 K at 3.04 to 3.68 Å", "Cl2": "1 U at 2.78 Å and 3 K (1 at 3.12, 1 at 3.19 and 1 at 3.31 Å)", "Cl3": "1 U at 2.77 Å and 3 K (1 at 3.12, 1 at 3.14 and 1 at 3.15 Å)"}, "lowest_mixture_of_other_formulas": [{"formula": "K2UCl5", "space_group": "Pnma", "share_of_atoms": 0.8, "formation_energy_eV_per_atom": -2.305, "structure_is_from": "the Materials Project"}, {"formula": "KCl", "space_group": "Fm-3m", "share_of_atoms": 0.2, "formation_energy_eV_per_atom": -2.226, "structure_is_from": "the Materials Project"}], "energy_above_that_mixture_meV_per_atom": 25}, "notes_on_the_results": {"notes": ["The relaxed crystal is itself among the listed phases, one from Alexandria.", "The magnetic order is undecided, since the lowest states are too close to rank with confidence. The spins lie 7.5 Å or more apart and hardly couple, so they would be paramagnetic at all but the lowest temperatures.", "Occupations of the f shells' natural orbitals, out of 1 for each spin, with U = 1 eV on uranium: U, majority 1.00 × 3, 0.05, 0.04 × 2, 0.00 and minority 0.04 × 2, 0.03, 0.01 × 3, 0.00. These 5f orbitals are found without spin–orbit coupling, which would mix them, so the real states are combinations of them.", "The electrons with a U may settle in several states, and this is the lowest that a search found in this cell.", "The band gap is direct, at the zone-boundary point k = (0.5, 0, 0). Both edges of the gap belong to the majority spin. Here k is in the reciprocal axes of the conventional cell."]}, "run_times": {"relaxation_and_ground_state": ["The learned potential PET-OMat, first guess at the structure, which DFT may not use (20 atoms): 11 s on 4 vCPUs (Intel Xeon).", "r²SCAN+U single point, 8 runs (20 atoms): from 31 s (8 k-points, spin-polarised, light settings) to 4.1 min (18 k-points, spin-polarised) on 4 vCPUs, summing to 8.9 min.", "r²SCAN+U single point, 9 runs (spin-polarised): from 11 s (20 atoms, 12 k-points, light settings) to 3.9 min (40 atoms, 36 k-points) on 16 vCPUs (Intel Xeon), summing to 11 min.", "r²SCAN+U search for the lowest filling of the orbitals, 2 runs (20 atoms, 4 k-points, spin-polarised, light settings): 50 s to 1.9 min each on 4 vCPUs (Intel Xeon).", "r²SCAN+U relaxation (20 atoms, 18 k-points, spin-polarised, 8 steps): 2.6 min on 16 vCPUs (Intel Xeon).", "r²SCAN+U single point with band energies, 4 runs (20 atoms, spin-polarised): from 23 s (12 k-points, bands at 15 k-points) to 99 s (72 k-points, bands at 35 k-points) on 16 vCPUs (Intel Xeon), summing to 4.9 min.", "r²SCAN+U+SOC single point with band energies, 2 runs (20 atoms, 12 k-points): 5.1 min (bands at 15 k-points) and 31 min (with a search for the band edges over many further k-points) on 16 vCPUs (Intel Xeon).", "Together these used 15 vCPU-hours."]}}